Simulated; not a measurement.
{"formula": "Sr2Ca2As2O", "space_group": "I4/mmm", "property": "relaxed structure and formation energy", "method": {"name": "r²SCAN+rVV10", "program": "dft", "known_error": "On compounds with a large volume per atom in our tests, it missed measured formation enthalpies by 0.06 eV per atom and volumes by 1.7% on average. Its competing phases and elements may have used one too. Put on one zero, their energies agreed within 0.13 meV per atom in nine of ten, but about one magnetic run in fifty ended in another state."}, "notes": ["A learned potential took the relaxation's first steps, and DFT finished it. No distortion of lower symmetry was looked for, except any that an order of spins or orbitals brings, so the crystal may be unstable against one.", "The hull is built from a list of measured and predicted phases of these elements, in the same method. Most of those were relaxed by a learned potential and then loosely by DFT, which in a few left the potential's cell as it was.", "The formation energy is relative to fcc Sr (ferromagnetic in r²SCAN+rVV10, unlike the real metal; the moments lower that metal by about 8 meV per Sr atom), fcc Ca, grey As and O₂ molecules.", "Our list of phases has no other structure of this formula, so none was compared.", "The gap in r²SCAN+rVV10 is typically 20 to 30% too narrow, by our tests."], "structure": {"cell": {"a": 4.6, "c": 16.058}, "sites": [["Sr", "4e", 0, 0, 0.1702], ["Ca", "4c", 0, 0.5, 0], ["As", "4e", 0, 0, 0.3682], ["O", "2a", 0, 0, 0]], "relaxed_in": "r²SCAN+rVV10", "before_relaxation": {"source": "a calculated one, made by putting other elements into a structure from the Materials Project or the Crystallography Open Database and relaxing it with the learned potential PET-OMat", "space_group": "I4/mmm", "cell": {"a": 4.644, "c": 16.245}, "sites": [["Sr", "4e", 0, 0, 0.1707], ["Ca", "4c", 0, 0.5, 0], ["As", "4e", 0, 0, 0.3681], ["O", "2a", 0, 0, 0]]}}, "values": {"formation_energy_eV_per_atom": -2.012, "energy_above_hull_meV_per_atom": 0, "cohesive_energy_eV_per_atom": 4.48, "band_gap_eV": 1.43, "gap_is_direct": true, "least_direct_gap_eV": 1.43, "density_g_per_cm3": 4.12, "volume_Å3_per_atom": 24.27, "magnetic_order": "none", "dimensions_of_bonding": 3, "is_polar": false, "nearest_neighbours_Å": {"Ca–O": 2.3, "Sr–O": 2.73, "Ca–As": 3.13}, "neighbours": {"Sr": "1 O at 2.73 Å and 5 As (1 at 3.18 and 4 at 3.31 Å) [SrOAs₅ octahedron, angles 79 to 101°]", "Ca": "2 O at 2.30 Å (180° apart) and 4 As at 3.13 Å [CaO₂As₄ octahedron, angles 85 to 95°]", "As": "4 Ca at 3.13 Å and 5 Sr (1 at 3.18 and 4 at 3.31 Å)", "O": "4 Ca at 2.30 Å and 2 Sr at 2.73 Å"}, "shortest_distances_of_other_pairs_Å": {"Ca–Ca": 3.25, "Sr–Ca": 3.57}, "lowest_mixture_of_other_formulas": [{"formula": "Sr3As2", "space_group": "Pnma", "share_of_atoms": 0.476, "formation_energy_eV_per_atom": -1.357, "structure_is_by_analogy": true}, {"formula": "Ca4As2O", "space_group": "I4/mmm", "share_of_atoms": 0.333, "formation_energy_eV_per_atom": -1.978, "structure_is_from": "the Materials Project"}, {"formula": "CaO", "space_group": "Fm-3m", "share_of_atoms": 0.191, "formation_energy_eV_per_atom": -3.28, "structure_is_from": "the Materials Project"}], "energy_above_that_mixture_meV_per_atom": -82}, "notes_on_the_results": {"notes": ["Through its 5 As and 1 O, Sr shares faces with 4 Ca, edges with 8 Sr, and corners with 5 Sr (Sr–O/As–Sr 159 to 180°) and 12 Ca. Through its 4 As and 2 O, Ca shares faces with 4 Sr and 4 Ca, edges with 2 Ca, and corners with 12 Sr and 2 Ca (Ca–O–Ca 180°).", "The relaxed crystal is itself among the listed phases, one from Alexandria.", "No moments survive from a start with parallel spins.", "The band gap is direct, at the zone-boundary point k = (0, 0, 1). The valence bands are as high at Γ, to within 0.01 eV. Here k is in the reciprocal axes of the conventional cell."]}, "run_times": {"relaxation_and_ground_state": ["The learned potential PET-MAD, first guess at the structure, which DFT may not use (7 atoms): 13 s on 4 vCPUs (Intel Xeon).", "r²SCAN+rVV10 single point, 2 runs (7 atoms): 8 s (243 k-points) and 10 s (75 k-points, spin-polarised) on 4 vCPUs (Intel Xeon).", "r²SCAN+rVV10 relaxation (7 atoms, 75 k-points, 5 steps): 8 s on 4 vCPUs (AMD EPYC 9R45).", "r²SCAN+rVV10 single point with band energies, 6 runs (7 atoms, 75 k-points): from 3 s (bands at 6 k-points) to 15 s (bands at 55 k-points) on 4 vCPUs, summing to 52 s.", "Together these used 6.1 vCPU-minutes."]}}